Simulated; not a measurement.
{"formula": "ZrAuAl", "space_group": "F-43m", "property": "relaxed structure and formation energy", "method": {"name": "r²SCAN", "program": "our DFT code", "known_error": "On alloys and other crystals with few anions or none in our tests, it missed measured formation enthalpies by 0.05 eV per atom and volumes by 1.5% on average. Its competing phases and elements may have used any of our builds. Put on one zero, their energies agreed within 0.13 meV per atom in nine of ten, but about one magnetic run in fifty ended in another state."}, "notes": ["A learned potential took the relaxation's first steps, and DFT finished it. No distortion of lower symmetry was looked for, except any that an order of spins or orbitals brings, so the crystal may be unstable against one.", "The values with spin–orbit coupling rest on a further run, with no atom moved. All the others leave it out. In our tests on six compounds, our DFT code and VASP differed by 0.01 eV per atom on average in the coupling's effect on the formation energy.", "The hull is built from a list of measured and predicted phases of these elements, in the same method. Most of those were relaxed by a learned potential and then loosely by DFT, which in a few left the potential's cell as it was.", "In our tests the cohesive energies of 22 transition metals missed by 0.4 eV per atom on average, and a compound carries its elements' errors in proportion.", "The formation energy is relative to ω-Zr (lower in r²SCAN than its usual form), fcc Au and fcc Al.", "In an intermetallic compound, boride, carbide or silicide of a transition metal, the gap in r²SCAN can be too wide as well as too narrow.", "With spin–orbit coupling a gap in r²SCAN is usually too narrow, so it needn't be nearer the real one than the gap without."], "structure": {"cell": {"a": 6.292}, "sites": [["Zr", "4a", 0, 0, 0], ["Au", "4c", 0.25, 0.25, 0.25], ["Al", "4b", 0.5, 0.5, 0.5]], "relaxed_in": "r²SCAN", "before_relaxation": {"source": "a calculated one from the Alexandria database", "space_group": "F-43m", "cell": {"a": 6.326}, "sites": [["Zr", "4a", 0, 0, 0], ["Au", "4c", 0.25, 0.25, 0.25], ["Al", "4b", 0.5, 0.5, 0.5]]}}, "values": {"formation_energy_eV_per_atom": -0.661, "energy_above_hull_meV_per_atom": 28, "cohesive_energy_eV_per_atom": 4.9, "band_gap_eV": 0.74, "gap_is_direct": true, "least_direct_gap_eV": 0.74, "density_g_per_cm3": 8.4, "volume_Å3_per_atom": 20.76, "magnetic_order": "none", "formation_energy_with_spin_orbit_eV_per_atom": -0.709, "band_gap_with_spin_orbit_eV": 0.61, "least_direct_gap_with_spin_orbit_eV": 0.61, "dimensions_of_bonding": 3, "is_polar": false, "nearest_neighbours_Å": {"Au–Al": 2.72, "Zr–Au": 2.72}, "neighbours": {"Zr": "4 Au at 2.72 Å and 6 Al at 3.15 Å", "Au": "4 Zr at 2.72 Å and 4 Al at 2.72 Å", "Al": "4 Au at 2.72 Å and 6 Zr at 3.15 Å"}, "lowest_mixture_of_other_formulas": [{"formula": "Zr2AuAl3", "space_group": "R-3m", "share_of_atoms": 0.667, "formation_energy_eV_per_atom": -0.683, "structure_is_by_analogy": true}, {"formula": "ZrAu2", "space_group": "I4/mmm", "share_of_atoms": 0.333, "formation_energy_eV_per_atom": -0.637, "structure_is_from": "the Materials Project"}], "energy_above_that_mixture_meV_per_atom": 7}, "notes_on_the_results": {"notes": ["The crystal lies 28 meV per atom above another structure of this formula, one from Alexandria in space group Pnma. That structure has a formation energy of −0.689 eV per atom and 18.5 Å³ per atom, and is listed with 12 atoms in its primitive cell. On its own mesh of k-points, that structure's gap is zero in r²SCAN.", "The relaxed crystal is itself among the listed phases, one built by analogy with a form of ZrAuIn.", "No moments survive from a start with parallel spins.", "The band gap is direct, at X."]}, "run_times": {"relaxation_and_ground_state": ["The learned potential PET-MAD, first guess at the structure, which DFT may not use (3 atoms): 8 s on 4 vCPUs (AMD EPYC).", "Our DFT code, r²SCAN single point, 4 runs (3 atoms): from 4 s (6×6×6 k-mesh) to 8 s (864 k-points) on 4 vCPUs (Intel Xeon), summing to 23 s.", "Our DFT code, r²SCAN relaxation (3 atoms, 7×7×7 k-mesh, 4 steps): 4 s on 4 vCPUs (Intel Xeon).", "Our DFT code, r²SCAN single point with band energies, 2 runs (3 atoms, 7×7×7 k-mesh): 6 s (bands at 3 k-points) and 7 s (bands at 73 k-points) on 4 vCPUs (Intel Xeon).", "Our DFT code, r²SCAN+SOC single point with band energies, 2 runs (3 atoms, 6×6×6 k-mesh): 6 s (bands at 7 k-points) and 7 s (with a search for the band edges over many further k-points) on 4 vCPUs (Intel Xeon).", "Together these used 4.1 vCPU-minutes."]}}